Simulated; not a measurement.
{"formula": "Hf4Nb2C3P3", "space_group": "C2/c", "property": "electric field gradients and quadrupole couplings", "method": {"name": "r²SCAN", "program": "dft", "known_error": "In our tests on 74 crystals, 83 quadrupole couplings of various elements lay typically 10% from the measured ones, and within 25% four times in five, though small ones can be far off."}, "notes": ["The gradients are for atoms at rest. Vzz is the tensor's principal value of largest size. A coupling is the size of eQVzz/h, for the isotope's tabulated quadrupole moment Q (Stone, IAEA, INDC(NDS)-0833, 2021). A site's number counts its element's sites in the structure's order.", "Spin–orbit coupling is left out, which can move the gradients at and beside Hf. In our tests it moved some heavy elements' by next to nothing, and Bi's in Bi₂Se₃ by over half."], "values": {"sites": {"Hf1": {"Vzz_1e21_V_per_m2": -5.78, "asymmetry": 0.34, "isotope": "177Hf", "quadrupole_coupling_size_MHz": 471, "highest_NQR_line_MHz": 99.7}, "Hf2": {"Vzz_1e21_V_per_m2": -5.8, "asymmetry": 0.27, "isotope": "177Hf", "quadrupole_coupling_size_MHz": 472, "highest_NQR_line_MHz": 101}, "Nb": {"Vzz_1e21_V_per_m2": 1.13, "asymmetry": 0.79, "Vzz_axis": "at 26° to its shortest bond (to C)", "isotope": "93Nb", "quadrupole_coupling_size_MHz": 8.74, "highest_NQR_line_MHz": 1.38}, "C1": {"Vzz_1e21_V_per_m2": 0.29, "asymmetry": 0.45}, "C2": {"Vzz_1e21_V_per_m2": 0.33, "asymmetry": 0.05}, "P1": {"Vzz_1e21_V_per_m2": 1.54, "asymmetry": 0.22}, "P2": {"Vzz_1e21_V_per_m2": 1.5, "asymmetry": 0.22}}}, "structure": {"cell": {"a": 10.097, "b": 5.838, "c": 12.335, "beta": 105.82}, "sites": [["Hf", "8f", 0.1183, 0.0822, 0.1048], ["Hf", "8f", 0.2145, 0.0838, 0.3952], ["Nb", "8f", 0.0506, 0.4164, 0.901], ["C", "4c", 0.25, 0.25, 0], ["C", "8f", 0.0837, 0.2491, 0.5], ["P", "4e", 0, 0.9063, 0.25], ["P", "8f", 0.1616, 0.4216, 0.25]], "relaxed_in": "r²SCAN", "starting_structure": "a calculated one from the Open Quantum Materials Database"}, "ground_state": {"method": "r²SCAN", "program": "dft", "energy_above_hull_meV_per_atom": 16, "magnetic_order": "none"}, "notes_on_the_results": {"notes": ["By Löwdin's projections, Nb's d orbitals hold 4.08 electrons, and dxy + dx²−y² − (dxz + dyz)/2 − dz² is +0.05, with z along the axis of Vzz. These counts move charge from anions to cations, so they compare only between sites with like neighbours, and to about 0.03 electron. A positive imbalance makes Vzz more positive, but uneven p orbitals, which aren't counted, often outweigh it.", "At Hf1, Hf2, C1, C2, P1 and P2, a coarser mesh of k-points may change the gradient by up to a quarter, or by 0.04 × 10²¹ V/m² where it is small."]}, "run_times": {"this_property": ["r²SCAN single point with electric field gradients, 2 runs (24 atoms): 29 s (288 k-points) and 88 s (605 k-points) on 16 vCPUs.", "r²SCAN single point (24 atoms, 288 k-points): 39 s on 16 vCPUs (AMD EPYC).", "Together these used 42 vCPU-minutes."]}}